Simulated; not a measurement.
{"formula": "Cs2NiCdH6", "space_group": "Fm-3m", "property": "effective masses", "method": {"name": "r²SCAN without spin–orbit coupling or phonons, as the bare bands' conductivity masses, averaged over each edge's carriers at 300 K", "program": "The DFT code and BoltzTraP2 26.3.1", "known_error": "We have no test on the edges of a gap that may lie between d levels, whose masses depend strongly on the functional."}, "notes": ["The distance to the next band is the least at one k-point, among the states within 0.1 eV of the edge.", "The remaining notes are on the crystal's structure and ground state.", "The gap in r²SCAN is typically 20 to 30% too narrow, by our tests."], "values": {"electron_mass_mₑ": 0.67, "electron_density_of_states_mass_mₑ": 8.2, "effective_density_of_conduction_states_at_300_K_per_cm3": 5.9e+20, "conduction_bottom_at": "L", "distance_to_the_next_conduction_band_eV": 0.0, "hole_mass_mₑ": 0.4, "hole_density_of_states_mass_mₑ": 1.2, "effective_density_of_valence_states_at_300_K_per_cm3": 3.3e+19, "valence_top_at": "L", "distance_to_the_next_valence_band_eV": 1.34}, "structure": {"cell": {"a": 8.854}, "sites": [["Cs", "8c", 0.25, 0.25, 0.25], ["Ni", "4a", 0, 0, 0], ["Cd", "4b", 0.5, 0.5, 0.5], ["H", "24e", 0.1709, 0, 0]], "relaxed_in": "r²SCAN", "starting_structure": "a calculated one from the Alexandria database"}, "ground_state": {"method": "r²SCAN", "program": "dft", "energy_above_hull_meV_per_atom": 78, "magnetic_order": "none"}, "notes_on_the_results": {"notes": ["Two bands meet at the conduction bottom, to within 5 meV."]}, "run_times": {"this_property": ["r²SCAN single point with band energies, 3 runs (10 atoms, 4×4×4 k-mesh): from 6 s (bands at 1 k-point) to 17 s (bands at 106 k-points) on 4 vCPUs (Intel Xeon), summing to 31 s.", "r²SCAN single point with band energies, 4 runs (10 atoms, 4×4×4 k-mesh): from 5 s (bands at 252 k-points) to 15 s (bands at 320 k-points) on 16 vCPUs (Intel Xeon), summing to 35 s.", "BoltzTraP2, band interpolation and Boltzmann transport (10 atoms, 3 bands, 600 irreducible k-points): 21 s on 4 vCPUs (AMD EPYC).", "Together these used 13 vCPU-minutes."]}}